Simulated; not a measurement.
{"formula": "Co2Sn3", "space_group": "R-3c", "property": "electric field gradients and quadrupole couplings", "method": {"name": "r²SCAN", "program": "dft", "known_error": "In our tests on 74 crystals, none a known magnet or with a U, 83 quadrupole couplings lay typically 10% from the measured ones, but small ones can be far off, and in four salts with nearly degenerate d orbitals Fe's Mössbauer splittings were mostly 1.6 to 3 times too large."}, "notes": ["The gradients are for atoms at rest. Vzz is the tensor's principal value of largest size. A coupling is the size of eQVzz/h, for the isotope's tabulated quadrupole moment Q (Stone, IAEA, INDC(NDS)-0833, 2021).", "Spin–orbit coupling is left out, which can move the gradients at and beside Sn. In our tests it moved some heavy elements' by next to nothing, and Bi's in Bi₂Se₃ by over half.", "The gradients are those of the magnetic state, whose order, uneven filling of the orbitals or slight distortion can give a site a gradient or an asymmetry that the structure's symmetry forbids. Where it makes a site's atoms differ, the largest is given. An NQR line leaves out the hyperfine field of that order, which would split it.", "The remaining notes are on the crystal's structure and ground state.", "r²SCAN puts the magnetic metals Cr, Fe and Co too low in energy beside many of their compounds, so one that has been made can seem unstable, most of all where that element is among its competing phases. r²SCAN puts grey tin, the reference for Sn, about 0.1 eV per atom too far below white tin, the metal (against the real difference in Mehl et al., arXiv:2010.07168). So a metal's formation energy can be about 0.1 eV too high for each Sn atom, as our fit to measured intermetallics also finds, with a wide scatter. That changes its energy above the hull only where elemental Sn is a competing phase.", "r²SCAN can give a metal moments that are too large, or that the real one lacks, and can choose the wrong order."], "caution": "Some of these results are doubtful; see the notes after them.", "values": {"sites": {"Co": {"Vzz_1e21_V_per_m2": -1.21, "asymmetry": 0.0, "Vzz_axis": "along c (towards a neighbouring Co)", "isotope": "59Co", "quadrupole_coupling_size_MHz": 12.2, "highest_NQR_line_MHz": 2.62}, "Sn": {"Vzz_1e21_V_per_m2": 25.5, "asymmetry": 0.53}}}, "structure": {"cell": {"a": 6.174, "c": 17.615}, "sites": [["Co", "12c", 0, 0, 0.1709], ["Sn", "18e", 0.3523, 0, 0.25]], "relaxed_in": "r²SCAN", "starting_structure": "a calculated one from the Open Quantum Materials Database"}, "ground_state": {"method": "r²SCAN", "program": "dft", "energy_above_hull_meV_per_atom": 152, "magnetic_order": "ferromagnetic"}, "notes_on_the_results": {"notes": ["By Löwdin's projections, Co's d orbitals hold 8.02 electrons, and dxy + dx²−y² − (dxz + dyz)/2 − dz² is +0.12, with z along the axis of Vzz. These counts move charge from anions to cations, so they compare only between sites with like neighbours, and to about 0.03 electron. A positive imbalance makes Vzz more positive, but uneven p orbitals, which aren't counted, often outweigh it.", "At Sn, a coarser mesh of k-points may change the gradient by up to a quarter, or by 0.04 × 10²¹ V/m² where it is small.", "The remaining notes are on the crystal's structure and ground state.", "Another structure of this formula, one from Alexandria in space group C2/c, lies 13 meV per atom below the crystal."]}, "run_times": {"this_property": ["r²SCAN single point with electric field gradients, 2 runs (10 atoms, spin-polarised): 46 s (11×11×11 k-mesh) and 83 s (13×13×13 k-mesh) on 16 vCPUs (AMD EPYC).", "r²SCAN single point (10 atoms, 8×8×8 k-mesh, spin-polarised): 30 s on 16 vCPUs (AMD EPYC).", "Together these used 42 vCPU-minutes."]}}